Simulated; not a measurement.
{"formula": "VIr", "space_group": "Cmmm", "property": "relaxed structure and ground state", "method": {"name": "MS2", "program": "VASP 6.6.1", "in_general": "The crystal is relaxed with density functional theory in VASP, a plane-wave PAW code, using MS2, a meta-GGA functional, with spin. DFT starts from a learned potential's guess (PET-MAD or PET-OMat) where that lies near the starting structure, and from the starting structure too where the guess goes far. A few collinear magnetic orders are tried wherever a moment survives, and the relaxation keeps the starting symmetry unless such an order lowers it. All this is at 0 K, for perfectly ordered crystals, without zero-point energy, spin–orbit coupling, a Hubbard U or long-range dispersion forces. VASP gives the energies, forces and stresses, and our own optimiser moves the atoms and the cell, with the stress corrected for the finite cutoff. In our tests, runs on one structure settled in states up to 0.17 eV per atom apart, and volumes were up to 8% too small.", "caveats": ["In our tests on magnetic metals, MS2's runs in VASP on one structure settled in states up to 0.17 eV per atom apart."]}, "structure": {"cell": {"a": 5.731, "b": 6.717, "c": 2.797}, "sites": [["V", "4g", 0.2057, 0, 0], ["Ir", "4j", 0, 0.2826, 0.5]], "relaxed_in": "MS2", "starting_structure": "a measured one from the Crystallography Open Database", "before_relaxation": {"space_group": "Cmmm", "cell": {"a": 5.791, "b": 6.756, "c": 2.796}, "sites": [["V", "4g", 0.22, 0, 0], ["Ir", "4j", 0, 0.28, 0.5]]}}, "values": {"volume_Å3_per_atom": 13.46, "density_g_per_cm3": 15.0, "formation_energy_eV_per_atom": -0.567, "band_gap_eV": 0.0, "magnetic_order": "antiferromagnetic", "net_spin_moment_μB_per_formula_unit": 0.0, "largest_atomic_spin_moment_μB": 0.42}, "measured": ["Measured at an unlisted temperature: a = 5.791 Å, b = 6.756 Å and c = 2.796 Å (Giessen and Grant, Acta Crystallographica 18, 1080, 1965; COD 2310206). The relaxed volume is 1.6% smaller. In the measured cell, the relaxed fractional coordinates put every atom within 0.09 Å of its measured place."], "notes_on_the_results": {"notes": ["Relaxed VIr: space group Cmmm, 4 atoms in the primitive cell, 13.46 Å³ per atom, 15.00 g/cm³", "Neighbours: V has 3 V (1 at 2.36 and 2 at 2.80 Å) and 8 Ir (4 at 2.63 and 4 at 2.64 Å). Ir has 8 V (4 at 2.63 and 4 at 2.64 Å) and 5 Ir (2 at 2.80, 2 at 2.90 and 1 at 2.92 Å).", "Formation energy: −0.567 eV per atom, from bcc V (space group Im-3m) and fcc Ir (space group Fm-3m).", "Magnetism: antiferromagnetic, with no net moment. Spins are opposed in all of the V–V pairs at 2.36 Å and in none at 2.80 Å. The spins form alternating (110) layers, 1.8 to 2.6 Å apart. The moments within atomic spheres, whose radii are about 0.4 of each atom's shortest bond and so grow with it, are V ±0.42 μB. DFT often gives a metal weak moments that the real one lacks, so these may not be real.", "No state is clearly lower than this one, of those found from 15 collinear starts. On the structure relaxed from parallel spins, rougher runs with fewer k-points give the states these energies in meV per V, by the share of V–V pairs that are opposed: all at 2.33 Å, none at 2.79 Å, 1/3 at 3.39 Å and 2/5 at 4.40 Å, −7.4; all at 2.33 Å, all at 2.79 Å, 1/3 at 3.39 Å and 3/5 at 4.40 Å, −6.6; all at 2.33 Å, all at 2.79 Å, 1/3 at 3.39 Å and 4/5 at 4.40 Å, −6.6; this order (all at 2.33 Å, none at 2.79 Å, all at 3.39 Å and 3/5 at 4.40 Å), −5.8; no moments, 0. With each relaxed and with the full k-points, this state lies 8.4 meV per V below the state without moments. The list leaves out further states, from −5.7 up.", "Band gap (MS2): none, so it is a metal. The density of states at the Fermi level, averaged over about 0.1 eV, is 0.31 per eV per atom."]}, "run_times": {"this_calculation": ["VASP, MS2 single point, 12 runs (light settings): from 54 s (4 atoms, 80 k-points, spin-polarised) to 25 min (8 atoms, 216 k-points, spin-polarised) on 4 vCPUs, summing to 1.8 h.", "VASP, MS2 single point, 7 runs (spin-polarised): from 4.4 min (8 atoms, 216 k-points, light settings) to 62 min (8 atoms, 1,008 k-points) on 16 vCPUs, summing to 2.4 h.", "The learned potential PET-OMat, finite-difference Hessian to precondition DFT's relaxation, 8 runs: from 7 s to 14 s (both of those: 4 atoms) on 4 vCPUs, summing to 78 s.", "VASP, MS2 relaxation, 7 runs: from 2.5 min (4 atoms, 350 k-points, 4 steps) to 27 min (8 atoms, 192 k-points, spin-polarised, 4 steps) on 16 vCPUs, summing to 96 min.", "VASP, MS2 relaxation (8 atoms, 1,008 k-points, spin-polarised, 3 steps): 57 min on 32 vCPUs (AMD EPYC).", "VASP, MS2 single point with band energies (4 atoms, 2,016 k-points, bands at 347 k-points, spin-polarised): 15 min on 16 vCPUs (AMD EPYC).", "Together these used 107 vCPU-hours."]}}